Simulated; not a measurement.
{"formula": "Ba4P2O", "space_group": "I4/mmm", "property": "infrared spectrum", "method": {"name": "r²SCAN+rVV10, from the harmonic vibrations at Γ and the Born charges, with the response to a field in r²SCAN", "program": "dft", "known_error": "In our tests of r²SCAN on 200 measured infrared and Raman lines of 41 crystals, half of the frequencies were within 1.6% and nine in ten within 7%, soft ones worst, but no intensity was compared with a measurement."}, "notes": ["By symmetry, the optical modes are 2A1g + 2Eg, seen in Raman spectra alone; 3A2u + 4Eu, seen in infrared spectra alone; and B2u, seen in neither.", "Only a few kinds of bond are examined in naming a mode's motion, so it may also stretch others.", "The lines are at their harmonic, transverse frequencies, and a negative one is imaginary. Stability away from Γ wasn't calculated. Intensities are areas, averaged over directions and for a mole of the formula as it's written. A relative one has the largest as 100, and is null where symmetry forbids the line. Brackets give the direction of the field that is absorbed. Only the main shares of the kinetic energy are given."], "caution": "Some of these results are doubtful; see the notes after them.", "structure": {"cell": {"a": 5.099, "c": 16.866}, "sites": [["Ba", "4c", 0, 0.5, 0], ["Ba", "4e", 0, 0, 0.1768], ["P", "4e", 0, 0, 0.3647], ["O", "2a", 0, 0, 0]], "relaxed_in": "r²SCAN+rVV10", "starting_structure": "a calculated one from the Alexandria database"}, "values": {"infrared_active_lines": 7, "strongest_line_cm-1": null, "as_calculated_for_the_unstable_structure": {"strongest_line_cm-1": 88, "its_intensity_km_per_mol": 1767, "total_intensity_km_per_mol": 5030, "highest_polar_longitudinal_frequency_cm-1": 323, "lines": [{"frequency_cm-1": -101, "symmetry": "A2u (∥ c)", "relative_intensity": 43, "raman_active": false, "kinetic_energy": "O 86%", "motion": "stretches Ba–O"}, {"frequency_cm-1": 6, "symmetry": "Eu (⊥ c)", "relative_intensity": 18, "raman_active": false, "kinetic_energy": "Ba 86%"}, {"frequency_cm-1": 31, "symmetry": "B2u", "relative_intensity": null, "raman_active": false, "kinetic_energy": "Ba 100%"}, {"frequency_cm-1": 60, "symmetry": "Eg", "relative_intensity": null, "raman_active": true, "kinetic_energy": "Ba 100%"}, {"frequency_cm-1": 88, "symmetry": "Eu (⊥ c)", "relative_intensity": 100, "raman_active": false, "kinetic_energy": "Ba 49%, P 47%"}, {"frequency_cm-1": 102, "symmetry": "A1g", "relative_intensity": null, "raman_active": true, "kinetic_energy": "Ba 100%"}, {"frequency_cm-1": 106, "symmetry": "Eu (⊥ c)", "relative_intensity": 14, "raman_active": false, "kinetic_energy": "Ba 63%, P 29%"}, {"frequency_cm-1": 118, "symmetry": "Eg", "relative_intensity": null, "raman_active": true, "kinetic_energy": "P 100%"}, {"frequency_cm-1": 119, "symmetry": "A2u (∥ c)", "relative_intensity": 9, "raman_active": false, "kinetic_energy": "Ba 89%"}, {"frequency_cm-1": 197, "symmetry": "A2u (∥ c)", "relative_intensity": 31, "raman_active": false, "kinetic_energy": "P 79%"}, {"frequency_cm-1": 236, "symmetry": "A1g", "relative_intensity": null, "raman_active": true, "kinetic_energy": "P 100%"}, {"frequency_cm-1": 272, "symmetry": "Eu (⊥ c)", "relative_intensity": 70, "raman_active": false, "kinetic_energy": "O 86%", "motion": "stretches Ba–O"}]}}, "ground_state": {"method": "r²SCAN+rVV10", "program": "dft", "energy_above_hull_meV_per_atom": 12, "magnetic_order": "none"}, "notes_on_the_results": {"notes": ["No line or strength counts as a value, since the structure is unstable.", "The Born charges, as means over directions and each element's atoms, are 2.64 for Ba, −3.70 for P and −3.16 for O.", "An imaginary frequency means that in r²SCAN+rVV10 the crystal would distort along that vibration. Moving the atoms along the vibration at 101i cm⁻¹ would lower the space group to I4mm.", "The remaining notes are on the crystal's structure and ground state.", "The crystal lies 12 meV per atom above another structure of this formula, one from the Materials Project in space group Cmce.", "At its size, the gap in r²SCAN+rVV10 is typically 20 to 40% too narrow, by our tests, and can be under half the real one."]}, "run_times": {"this_property": ["r²SCAN+rVV10 finite-difference Γ-point phonons with their ground state (7 atoms, 100 k-points): 19 s on 16 vCPUs (AMD EPYC).", "r²SCAN DFPT permittivity and Born charges with their ground state (7 atoms, 100 k-points, 11×11×11 k-mesh for the density and further k-points of its own for the field's response): 42 s on 16 vCPUs (AMD EPYC).", "Together these used 16 vCPU-minutes."]}}